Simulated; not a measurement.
{"formula": "Ti2AsSe6", "space_group": "C2/m", "property": "electric field gradients and quadrupole couplings", "method": {"name": "r²SCAN+rVV10", "program": "dft", "known_error": "In our tests on 74 crystals, 83 quadrupole couplings of various elements lay typically 10% from the measured ones, and within 25% four times in five, though small ones can be far off."}, "notes": ["The gradients are for atoms at rest. Vzz is the tensor's principal value of largest size. A coupling is the size of eQVzz/h, for the isotope's tabulated quadrupole moment Q (Stone, IAEA, INDC(NDS)-0833, 2021). A site's number counts its element's sites in the structure's order."], "caution": "Some of these results are doubtful; see the notes after them.", "values": {"sites": {"Ti": {"Vzz_1e21_V_per_m2": -1.7, "asymmetry": 0.57, "isotope": "49Ti", "quadrupole_coupling_size_MHz": 10.2, "highest_NQR_line_MHz": 2.11}, "As": {"Vzz_1e21_V_per_m2": 4.2, "asymmetry": 0.3, "Vzz_axis": "at 62° to its shortest bond (to Se)", "isotope": "75As", "quadrupole_coupling_size_MHz": 31.6, "highest_NQR_line_MHz": 16.0}, "Se1": {"Vzz_1e21_V_per_m2": 16.3, "asymmetry": 0.61}, "Se2": {"Vzz_1e21_V_per_m2": -5.05, "asymmetry": 0.78}, "Se3": {"Vzz_1e21_V_per_m2": -24.4, "asymmetry": 0.3}}}, "structure": {"cell": {"a": 16.515, "b": 3.524, "c": 7.403, "beta": 105.42}, "sites": [["Ti", "4i", 0.3299, 0, 0.6569], ["As", "2a", 0, 0, 0], ["Se", "4i", 0.1644, 0, 0.0928], ["Se", "4i", 0.1708, 0, 0.5942], ["Se", "4i", 0.4912, 0, 0.7373]], "relaxed_in": "r²SCAN+rVV10", "starting_structure": "a calculated one from the Alexandria database"}, "ground_state": {"method": "r²SCAN+rVV10", "program": "dft", "energy_above_hull_meV_per_atom": 52, "magnetic_order": "none"}, "notes_on_the_results": {"notes": ["By Löwdin's projections, As's p orbital along the axis of Vzz holds 0.89 electrons, and the two across it 0.93 each on average. These counts move charge from anions to cations, so they compare only between sites with like neighbours, and to about 0.03 electron. In our tests an imbalance of under 0.2 electron followed the gradient poorly.", "At Ti, Se1, Se2 and Se3, a coarser mesh of k-points may change the gradient by up to a quarter, or by 0.04 × 10²¹ V/m² where it is small."]}, "run_times": {"this_property": ["r²SCAN+rVV10 single point with electric field gradients, 2 runs (9 atoms): 23 s (972 k-points) and 38 s (2,112 k-points) on 16 vCPUs (AMD EPYC).", "r²SCAN+rVV10 single point (9 atoms, 450 k-points): 21 s on 16 vCPUs (AMD EPYC).", "Together these used 22 vCPU-minutes."]}}